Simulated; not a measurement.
{"title": "The residual resistivity of Al (fcc) with Ta on sites of Al, 5.8 for each 100 of all its sites", "composition, at.%": {"Al": 94.2, "Ta": 5.8}, "the perfect crystal": "Al (fcc), Fm-3m (225)", "series": ["The residual resistivity of Al (fcc) with Ta on sites of Al", "The residual resistivity of Al (fcc) with defects, about 6 for each 100 of all the crystal's sites", "The residual resistivity of metals with Ta on sites of the host, about 6 for each 100 of all the crystal's sites"], "method": "The Kubo–Greenwood formula, summed by our own script on the levels and velocities of plane-wave PAW DFT in VASP 6.6.1, in r²SCAN, PBEsol and LDA, all on structures that PBEsol relaxed at 400 eV on 2×2×2 k-points. Each method has one self-consistent run on each cell, on 8 other inequivalent k-points, at 400 eV, with a Gaussian smearing of 0.1 eV and the PBE PAW datasets Al and Ta. The runs have no spin, and no moments were tried. A periodic cell conducts perfectly by itself, so each one's conductivity, as a mean over directions, was summed with an added scattering rate η of 0.1 to 0.5 eV (a Lorentzian's half width), and fitted to 1/(ρ + aη) + cη. The result is the cells' mean ρ, and the extrapolation is our own. The atoms are at rest, so it leaves out phonons, as well as grain boundaries, surfaces, spin–orbit coupling and localisation beyond the cell.", "structures found by": "Three supercells of different shapes each had 208 Al sites. In each, 12 random Al atoms were replaced by Ta. Each cell was shaken and relaxed on the learned potential PET-MAD, and PBEsol then relaxed its atoms and its cell. The disorder is frozen in, and wasn't annealed. We didn't calculate whether the crystal would hold so much, or would hold it in this form, so a real film may instead have other defects, clusters or a second phase.", "our tests": "We compared about 680 of our results with about 3 defects for each 100 sites, in PBEsol, with the dilute limit by another method and program, which they needn't match exactly. In hosts with ample carriers, about 530 defects with no spin gave a median of 0.99 times that limit, with four fifths between 0.78 and 1.22 times, and all between 0.3 and 2.5. Another 70 weak scatterers, whose limit is under 5 µΩ·cm, gave 0.8 to 2.3 times, and 34 that were run with spin 0.2 to 1.9. In semimetals and other hosts with few carriers, 46 gave 0.1 to 3.3 times. That leaves out the cases that we call unresolved and ten whose guests lay in another place, and no larger amount was compared. The functionals share these errors, so their spread is no bound on them.", "lab check": "This method narrowly passed its lab check on crystals. r²SCAN (or PBEsol, for three with moments) was off by a factor of 1.32 on average, where our limit for passing is 1.35, against the measured residual resistivities of 21 crystals with 2 to 26% of vacancies or solutes. It gave 0.6 to 1.3 times the measured value, but 3.5 times for one nitride whose perfect crystal is unstable. It put in the right order all ten pairs that differ only in amount, and whose measured values differ by over 20%. None had interstitials or exchanged atoms, and none was of NiAl, TiN, Ru, Mo, Rh or Ir.", "results": {"r²SCAN": {"the residual resistivity, in µΩ·cm": 40.6, "the same from each cell alone, µΩ·cm": [43.8, 40.0, 38.0], "the same from η of 0.2 to 0.6 eV, µΩ·cm": 41.4, "the same for the perfect crystal, which should give zero, µΩ·cm": 0.0, "states at the Fermi level, per eV and atom": 0.38, "the perfect crystal's states there": 0.41}, "PBEsol": {"the residual resistivity, in µΩ·cm": 39.2, "the same from each cell alone, µΩ·cm": [43.2, 38.8, 35.5], "the same from η of 0.2 to 0.6 eV, µΩ·cm": 39.9, "the same for the perfect crystal, which should give zero, µΩ·cm": 0.1, "states at the Fermi level, per eV and atom": 0.41, "the perfect crystal's states there": 0.43}, "LDA": {"the residual resistivity, in µΩ·cm": 39.0, "the same from each cell alone, µΩ·cm": [43.3, 38.7, 34.9], "the same from η of 0.2 to 0.6 eV, µΩ·cm": 39.6, "the same for the perfect crystal, which should give zero, µΩ·cm": 0.1, "states at the Fermi level, per eV and atom": 0.41, "the perfect crystal's states there": 0.42}}, "the methods' range, as % of their mean": 4, "the resistivity over the number of defects for each 100 of all the sites, µΩ·cm": {"r²SCAN": 7.0, "PBEsol": 6.8, "LDA": 6.8}, "each element's rough share of the states at the Fermi level within the atoms' spheres, in r²SCAN, %": {"Al": 58, "Ta": 42}, "the relaxed cells, in PBEsol": {"density, g/cm³": 3.68, "the perfect crystal's density, g/cm³": 2.76, "swelling over the perfect crystal with as many sites, % by volume (unsure by 0.5 points or more)": -0.3, "the largest principal strain of any cell against the perfect crystal, at equal volumes, % (unsure by up to 2 points)": 0.6, "rms move of the atoms from their sites, Å": 0.06, "shortest and typical distance from an atom of the first element to the nearest of the second, Å": {"Ta–Ta": [2.8, 3.49], "Ta–Al": [2.73, 2.79], "Al–Al": [2.7, 2.8]}}, "the first cell": {"vectors, Å": [[4.022, -10.063, 9.978], [4.012, -8.06, -11.98], [14.077, 6.047, 0.01]], "atoms, Å": [["Al", 18.09, -4.02, -10.02], ["Al", 18.12, -6.01, -8.01], ["Al", 18.13, -8.03, -5.98], ["Al", 16.1, -12.07, -4.01], ["Al", 18.08, -10.1, -3.97], ["Al", 20.08, -8.11, -3.96], ["Al", 16.05, -14.07, -1.99], ["Al", 20.04, -10.11, -1.98], ["Al", 12.04, -6.03, -9.95], ["Al", 14.08, -4.03, -9.96], ["Al", 16.05, -2.03, -10.02], ["Al", 10.11, -10.08, -7.91], ["Al", 12.07, -8.02, -7.92], ["Al", 14.09, -6.02, -7.96], ["Al", 16.11, -4.0, -7.99], ["Al", 10.02, -12.11, -6.01], ["Al", 12.08, -10.06, -6.0], ["Al", 14.12, -8.02, -6.0], ["Al", 16.12, -6.01, -5.99], ["Al", 18.09, -4.0, -5.94], ["Al", 10.07, -14.06, -4.02], ["Al", 12.05, -12.06, -4.02], ["Al", 14.1, -10.04, -4.01], ["Al", 16.1, -8.07, -4.02], ["Al", 18.12, -6.02, -3.97], ["Al", 10.1, -16.07, -2.0], ["Al", 12.06, -14.06, -2.01], ["Al", 14.06, -12.07, -1.99], ["Al", 16.11, -10.07, -1.95], ["Al", 18.06, -8.02, -1.99], ["Al", 16.14, -12.12, 0.04], ["Al", 18.04, -10.07, -0.04], ["Al", 20.08, -8.07, -0.03], ["Al", 6.07, -8.05, -9.97], ["Al", 8.08, -6.08, -9.95], ["Al", 10.03, -4.01, -9.97], ["Al", 6.02, -10.04, -7.99], ["Al", 8.08, -8.1, -7.94], ["Al", 10.03, -6.05, -7.95], ["Al", 12.07, -3.99, -7.94], ["Al", 14.11, -1.98, -7.92], ["Al", 16.06, -0.02, -8.03], ["Al", 6.01, -12.04, -5.96], ["Al", 8.06, -10.04, -5.96], ["Al", 12.02, -6.0, -5.99], ["Al", 14.07, -3.96, -5.95], ["Al", 16.09, -1.97, -5.91], ["Al", 8.0, -12.05, -4.01], ["Al", 10.12, -10.07, -4.01], ["Al", 12.08, -8.03, -4.01], ["Al", 14.06, -6.06, -4.02], ["Al", 16.06, -4.06, -3.99], ["Al", 8.03, -14.08, -2.01], ["Al", 10.03, -12.07, -1.98], ["Al", 12.07, -10.02, -1.96], ["Al", 14.09, -8.05, -1.94], ["Al", 16.09, -6.06, -2.0], ["Al", 18.08, -4.02, -2.01], ["Al", 8.04, -16.12, -0.03], ["Al", 10.07, -14.09, -0.02], ["Al", 14.1, -10.03, 0.01], ["Al", 18.07, -6.06, 0.0], ["Al", 16.04, -10.06, 1.95], ["Al", 18.05, -8.08, 2.01], ["Al", 4.01, -8.04, -7.96], ["Al", 6.07, -6.03, -7.97], ["Al", 6.02, -8.05, -5.97], ["Al", 8.1, -6.05, -6.02], ["Al", 10.02, -3.96, -6.02], ["Al", 12.02, -1.97, -5.98], ["Al", 14.07, 0.02, -5.92], ["Al", 8.07, -8.13, -4.03], ["Al", 10.04, -6.06, -4.0], ["Al", 12.03, -3.99, -3.97], ["Al", 14.09, -1.96, -3.94], ["Al", 6.0, -12.07, -2.03], ["Al", 8.03, -10.08, -2.02], ["Al", 10.06, -8.09, -1.98], ["Al", 12.05, -6.07, -1.99], ["Al", 14.09, -4.02, -1.99], ["Al", 16.12, -2.02, -2.01], ["Al", 7.98, -12.09, 0.0], ["Al", 10.05, -10.09, 0.02], ["Al", 12.01, -8.0, 0.04], ["Al", 14.08, -6.04, 0.0], ["Al", 16.09, -4.04, -0.01], ["Al", 7.99, -14.12, 1.98], ["Al", 10.02, -12.11, 1.94], ["Al", 12.09, -10.02, 1.93], ["Al", 14.06, -8.01, 1.98], ["Al", 16.09, -6.07, 2.01], ["Al", 18.06, -4.0, 1.98], ["Al", 14.04, -10.08, 3.97], ["Al", 16.04, -8.08, 4.08], ["Al", 18.08, -6.07, 4.02], ["Al", 4.01, -6.02, -5.95], ["Al", 6.05, -4.02, -6.0], ["Al", 8.04, -2.0, -6.05], ["Al", 4.03, -8.04, -3.99], ["Al", 6.13, -6.0, -4.03], ["Al", 8.08, -4.02, -4.0], ["Al", 10.01, -2.03, -3.94], ["Al", 11.97, -0.03, -3.95], ["Al", 14.07, 2.0, -3.93], ["Al", 6.02, -8.07, -2.04], ["Al", 8.08, -6.12, -2.02], ["Al", 10.02, -4.01, -2.0], ["Al", 12.09, -1.98, -1.98], ["Al", 14.07, 0.02, -1.97], ["Al", 6.0, -10.06, 0.02], ["Al", 8.02, -8.1, 0.01], ["Al", 10.01, -6.02, 0.0], ["Al", 12.06, -3.98, -0.04], ["Al", 14.1, -1.95, -0.02], ["Al", 5.97, -12.11, 2.0], ["Al", 8.01, -10.11, 2.01], ["Al", 10.03, -8.04, 2.01], ["Al", 12.04, -5.97, 1.99], ["Al", 14.12, -3.99, 1.94], ["Al", 16.1, -1.94, 1.97], ["Al", 8.01, -12.13, 4.01], ["Al", 10.09, -10.13, 3.95], ["Al", 12.06, -8.05, 4.0], ["Al", 14.09, -6.02, 3.99], ["Al", 16.11, -4.02, 3.96], ["Al", 14.03, -8.07, 6.04], ["Al", 16.08, -6.04, 6.03], ["Al", 18.09, -4.01, 6.01], ["Al", 16.06, 1.98, -5.94], ["Al", 4.01, -4.04, -3.96], ["Al", 6.02, -2.07, -3.99], ["Al", 8.04, -0.05, -3.99], ["Al", 4.09, -6.05, -2.02], ["Al", 6.05, -4.06, -2.01], ["Al", 9.98, -0.06, -1.97], ["Al", 12.04, 1.98, -1.93], ["Al", 14.07, 4.04, -1.95], ["Al", 4.04, -8.01, -0.02], ["Al", 6.11, -6.03, -0.01], ["Al", 8.04, -4.04, -0.05], ["Al", 9.98, -2.05, -0.02], ["Al", 11.97, -0.05, 0.01], ["Al", 14.1, 1.99, 0.0], ["Al", 6.04, -8.02, 2.02], ["Al", 8.07, -6.04, 2.04], ["Al", 10.01, -4.01, 1.98], ["Al", 12.04, -2.01, 2.0], ["Al", 14.1, 0.03, 1.97], ["Al", 6.0, -10.07, 3.98], ["Al", 8.06, -8.11, 4.01], ["Al", 10.05, -6.02, 4.04], ["Al", 12.09, -4.01, 3.98], ["Al", 14.11, -1.99, 3.97], ["Al", 16.07, 0.03, 4.03], ["Al", 6.0, -12.04, 5.99], ["Al", 8.05, -10.11, 5.98], ["Al", 10.07, -8.11, 5.98], ["Al", 12.05, -6.0, 5.99], ["Al", 14.13, -4.03, 5.94], ["Al", 16.08, -2.04, 6.01], ["Al", 12.03, -8.0, 8.0], ["Al", 14.07, -6.02, 7.98], ["Al", 16.07, -4.03, 8.02], ["Al", 2.0, -4.0, -1.98], ["Al", 3.97, -2.01, -2.0], ["Al", 6.04, -0.04, -2.02], ["Al", 4.02, -4.04, -0.04], ["Al", 6.04, -2.06, -0.02], ["Al", 8.01, -0.05, -0.02], ["Al", 9.99, 1.98, 0.02], ["Al", 12.04, 4.04, 0.01], ["Al", 4.03, -6.0, 1.96], ["Al", 6.08, -4.04, 2.01], ["Al", 8.04, -2.01, 2.09], ["Al", 10.0, -0.04, 2.01], ["Al", 12.06, 2.0, 1.95], ["Al", 4.0, -8.03, 3.98], ["Al", 6.07, -6.03, 4.01], ["Al", 10.05, -2.01, 4.03], ["Al", 12.1, 0.03, 4.0], ["Al", 6.04, -8.04, 5.97], ["Al", 8.08, -6.03, 5.97], ["Al", 12.09, -2.01, 5.95], ["Al", 6.04, -10.03, 7.99], ["Al", 8.06, -8.04, 7.95], ["Al", 10.04, -6.0, 7.98], ["Al", 2.02, -1.96, 0.01], ["Al", 4.05, -0.02, -0.02], ["Al", 6.03, 2.01, -0.01], ["Al", 2.01, -4.04, 1.95], ["Al", 4.05, -2.05, 1.99], ["Al", 6.05, -0.04, 2.0], ["Al", 3.97, -4.02, 4.0], ["Al", 3.99, -6.04, 6.02], ["Al", 4.03, -8.05, 8.01], ["Al", 8.07, -18.1, -1.99], ["Ta", 18.05, -12.14, -2.01], ["Ta", 10.1, -8.06, -5.96], ["Ta", 12.06, -12.05, -0.03], ["Ta", 16.07, -8.02, 0.02], ["Ta", 14.07, -12.06, 1.95], ["Ta", 8.02, -4.02, -8.02], ["Ta", 6.02, -10.06, -4.0], ["Ta", 16.1, 0.03, -3.89], ["Ta", 16.12, 0.02, -0.06], ["Ta", 7.98, -2.05, -2.01], ["Ta", 8.07, -4.04, 4.03], ["Ta", 10.08, -4.0, 6.0]]}, "run_times": ["relaxations with the learned potential PET-MAD, and not DFT, 4 runs (208 atoms): 28 to 49 s each on 4 vCPUs (AMD EPYC).", "PBEsol relaxation, in VASP, 4 runs (208 atoms): 243 to 743 s each on 32 vCPUs (AMD EPYC).", "r²SCAN single point with optical matrix elements, in VASP, 6 runs (208 atoms): 614 to 1,853 s each on 32 vCPUs (AMD EPYC).", "PBEsol single point with optical matrix elements, in VASP, 6 runs (208 atoms): 307 to 765 s each on 32 vCPUs (AMD EPYC, Intel Xeon).", "LDA single point with optical matrix elements, in VASP, 6 runs (208 atoms): 200 to 846 s each on 32 vCPUs (AMD EPYC)."]}